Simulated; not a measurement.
{"formula": "LaBiCu2O2S2", "space_group": "P4mm", "property": "phonon spectrum", "method": {"name": "harmonic phonons by finite displacements in r²SCAN", "program": "The DFT code for the forces and phonopy 4.13 for the interpolation, with our own scripts for the force constants and sums", "known_error": "In our tests of r²SCAN on insulators without moments, the highest optical frequency at Γ, without any longitudinal shift, was typically 1.3% from the measured one (91 crystals) and the entropy at 298 K 1.2% (62), with nine in ten within about 6 and 4%, but one soft polar mode was 30% too low."}, "notes": ["The force constants are from frozen waves at 8 distinct wavevectors, on a superlattice that is at least 11 Å across.", "The LO–TO splitting is from Born charges and ε∞ found by perturbation theory with r²SCAN.", "The optical frequencies at Γ are without the shift of the longitudinal modes.", "The sums over the modes are given whether or not the crystal survives to each temperature, and leave out anharmonicity and thermal expansion.", "An instability between the calculated wavevectors could be missed, as could a weak one to a uniform strain.", "The Debye temperature is that of a Debye spectrum with the same mean frequency, and can lie far from the usual one, which rests on the sound waves.", "The dispersion's lines are in the reciprocal axes of the conventional cell, and run from Γ up to the wave that doubles the primitive cell. A point with * is interpolated, which is least sure for the lowest branches, and can make a real mode imaginary. At ζ = 0 the longitudinal modes have their shift for that direction.", "The vibrations are calculated without spin–orbit coupling, which can shift them with such heavy atoms.", "The remaining notes are on the crystal's structure and ground state.", "r²SCAN binds monovalent Cu in oxides too weakly against divalent Cu and the metal, by about 0.1 eV for each Cu atom in our test against measurement. So it makes Cu₂O unstable against CuO and Cu, though the real one is stable.", "The ground state's two gaps alone don't show whether spin–orbit coupling has inverted the bands.", "r²SCAN puts Cu's and Ag's filled d levels too high, so such a compound's gap is typically 0.6 to 1.1 eV too narrow, and can close.", "With spin–orbit coupling a gap in r²SCAN is usually too narrow, unless the bands are inverted, so it needn't be nearer the real one than the gap without."], "structure": {"cell": {"a": 3.924, "c": 8.579}, "sites": [["La", "1a", 0, 0, 0], ["Bi", "1b", 0.5, 0.5, 0.2965], ["Cu", "2c", 0.5, 0, 0.6567], ["O", "2c", 0.5, 0, 0.1614], ["S", "1a", 0, 0, 0.5071], ["S", "1b", 0.5, 0.5, 0.8286]], "relaxed_in": "r²SCAN", "starting_structure": "a calculated one from the Open Quantum Materials Database"}, "values": {"has_imaginary_modes": false, "highest_frequency_cm-1": 532, "optical_frequencies_at_gamma_cm-1": [48, 48, 61, 61, 88, 88, 89, 93, 155, 155, 165, 179, 237, 237, 281, 287, 287, 345, 444, 444, 457], "highest_longitudinal_frequency_at_gamma_cm-1": 532, "frequencies_at_zone_boundary_cm-1": {"Z": [24, 24, 44, 44, 62, 63, 63, 80, 90, 93, 93, 153, 153, 173, 226, 236, 236, 281, 288, 288, 344, 444, 444, 532], "A": [29, 69, 69, 83, 89, 100, 100, 104, 109, 118, 184, 184, 227, 227, 227, 248, 261, 272, 274, 274, 297, 297, 501, 523], "M": [29, 69, 69, 82, 86, 100, 100, 104, 109, 119, 184, 184, 228, 228, 229, 248, 262, 272, 273, 273, 297, 297, 502, 524], "X": [52, 57, 61, 62, 73, 77, 88, 89, 101, 104, 158, 173, 183, 201, 210, 226, 274, 278, 328, 374, 377, 395, 435, 454], "R": [52, 56, 61, 63, 71, 74, 88, 88, 100, 104, 164, 172, 181, 199, 209, 226, 275, 280, 328, 374, 376, 395, 436, 454]}, "dispersion_cm-1": {"(ζ, 0, 0)": {"ζ = 0": [0, 0, 0, 48, 49, 61, 71, 88, 89, 93, 95, 155, 165, 179, 189, 237, 243, 281, 287, 345, 396, 444, 446, 457], "ζ = 1/8*": [23, 24, 47, 50, 53, 63, 74, 88, 90, 91, 112, 157, 169, 176, 194, 238, 249, 279, 295, 340, 404, 431, 441, 461], "ζ = 1/4*": [40, 46, 55, 58, 65, 74, 81, 85, 95, 96, 142, 164, 168, 183, 203, 236, 259, 278, 317, 332, 404, 420, 432, 463], "ζ = 3/8*": [48, 58, 60, 64, 67, 73, 83, 95, 99, 101, 157, 170, 174, 196, 208, 230, 269, 279, 329, 349, 384, 414, 430, 458], "ζ = 1/2": [52, 57, 61, 62, 73, 77, 88, 89, 101, 104, 158, 173, 183, 201, 210, 226, 274, 278, 328, 374, 377, 395, 435, 454]}, "(ζ, ζ, 0)": {"ζ = 0": [0, 0, 0, 48, 49, 61, 71, 88, 89, 93, 95, 155, 165, 179, 189, 237, 243, 281, 287, 345, 396, 444, 446, 457], "ζ = 1/8*": [32, 36, 52, 56, 61, 69, 76, 84, 92, 106, 111, 168, 172, 175, 197, 243, 248, 278, 279, 341, 419, 423, 430, 469], "ζ = 1/4": [40, 60, 70, 71, 74, 75, 83, 89, 101, 128, 141, 170, 192, 197, 214, 250, 258, 268, 274, 327, 374, 385, 464, 490], "ζ = 3/8*": [34, 70, 71, 75, 82, 92, 95, 98, 108, 124, 171, 181, 212, 220, 227, 248, 263, 272, 273, 299, 322, 324, 492, 514], "ζ = 1/2": [29, 69, 69, 82, 86, 100, 100, 104, 109, 119, 184, 184, 228, 228, 229, 248, 262, 272, 273, 273, 297, 297, 502, 524]}, "(0, 0, ζ)": {"ζ = 0": [0, 0, 0, 48, 48, 61, 61, 88, 88, 89, 101, 155, 155, 177, 223, 237, 237, 281, 287, 287, 345, 444, 444, 532], "ζ = 1/8*": [9, 9, 19, 47, 47, 61, 61, 89, 89, 90, 99, 155, 155, 176, 224, 237, 237, 281, 287, 287, 345, 444, 444, 532], "ζ = 1/4*": [17, 17, 37, 46, 46, 62, 62, 90, 91, 91, 94, 154, 154, 175, 225, 237, 237, 281, 287, 287, 344, 444, 444, 532], "ζ = 3/8*": [22, 22, 45, 45, 53, 63, 63, 86, 90, 93, 93, 154, 154, 173, 226, 237, 237, 281, 288, 288, 344, 444, 444, 532], "ζ = 1/2": [24, 24, 44, 44, 62, 63, 63, 80, 90, 93, 93, 153, 153, 173, 226, 236, 236, 281, 288, 288, 344, 444, 444, 532]}}, "density_of_states": {"bin_width_cm-1": 40, "percent_of_modes": [2, 22, 17, 4, 12, 8, 12, 4, 5, 3, 3, 4, 3, 0]}, "mean_frequency_cm-1": 199, "mean_frequency_by_element_cm-1": {"La": 134, "Bi": 99, "Cu": 86, "O": 375, "S": 218}, "debye_temperature_of_the_mean_frequency_K": 382, "widest_gap_cm-1": 0, "zero_point_energy_meV_per_atom": 37.0, "vibrational_free_energy_meV_per_atom": {"50 K": 36, "100 K": 32, "200 K": 12, "298 K": -18, "600 K": -151, "1000 K": -385}, "vibrational_entropy_J_per_K_mol_atoms": {"50 K": 4.9, "100 K": 12.6, "200 K": 24.7, "298 K": 33.3, "600 K": 49.8, "1000 K": 62.3}, "isochoric_heat_capacity_J_per_K_mol_atoms": {"50 K": 8.0, "100 K": 14.3, "200 K": 20.4, "298 K": 22.6, "600 K": 24.3, "1000 K": 24.7}, "isochoric_specific_heat_at_298_K_J_per_g_K": 0.316, "mean_on_site_force_constant_N_per_m": {"La": 178, "Bi": 159, "Cu": 37, "O": 140, "S": 97}, "rms_displacement_along_one_axis_at_298_K_Å": {"La": 0.078, "Bi": 0.085, "Cu": 0.164, "O": 0.086, "S": 0.098}, "rms_displacement_along_one_axis_at_0_K_Å": {"La": 0.033, "Bi": 0.032, "Cu": 0.061, "O": 0.056, "S": 0.053}, "rms_displacement_by_axis_at_298_K_Å": {"La": {"c": 0.088, "perpendicular to c": 0.073}, "Bi": {"c": 0.082, "perpendicular to c": 0.086}, "Cu": {"c": 0.144, "perpendicular to c": 0.172}, "O": {"c": 0.095, "perpendicular to c": 0.081}, "S": {"c": 0.098, "perpendicular to c": 0.098}}}, "ground_state": {"method": "r²SCAN", "program": "dft", "energy_above_hull_meV_per_atom": 2, "magnetic_order": "none"}, "notes_on_the_results": {"notes": ["The zone's boundary is listed only where a wave doubles the cell. The softest mode there has 64% of its kinetic energy on Bi and 23% on La, and moves the atoms mostly perpendicular to c. Bi moves furthest.", "The spectrum has no gap wider than 6 cm⁻¹."]}, "run_times": {"this_property": ["r²SCAN single point (8 atoms, 512 k-points): 22 s on 4 vCPUs (AMD EPYC).", "r²SCAN single point, 56 runs: from 10 s (8 atoms, 512 k-points) to 3.8 min (32 atoms, 128 k-points) on 16 vCPUs, summing to 59 min.", "r²SCAN DFPT permittivity and Born charges with their ground state (8 atoms, 294 k-points, further k-points of its own for the field's response): 25 s on 16 vCPUs (AMD EPYC).", "phonopy, phonon spectrum and thermal properties from given force constants (8 atoms): 2 s on 4 vCPUs (AMD EPYC).", "phonopy, phonon density of states from given force constants (8 atoms): 2 s on 4 vCPUs (AMD EPYC).", "phonopy, phonon dispersion from given force constants (8 atoms): 1 s on 4 vCPUs (AMD EPYC).", "Together these used 16 vCPU-hours."]}}